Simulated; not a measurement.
{"material": "amorphous Ga₆₃Zn₃₇ oxide", "family": "amorphous oxide semiconductors", "design": {"base": "Zn", "second": "Ga", "second_percent": 63, "third": null, "third_percent": 0, "fourth": null, "fourth_percent": 0}, "nominal_atomic_percent": {"Ga": 27.21, "O": 56.8, "Zn": 15.98}, "method": "One cell of this glass, which learned potentials quenched from the melt and DFT then relaxed. One cell's values scatter about the glass's. Springs kept the hot anions from pairing. So fast a quench leaves more disorder than a real glass has, and the composition may really crystallise or unmix. VASP then calculated the cells in r²SCAN+rVV10 at one k-point, without spin. A cell counts as relaxed if no force is over 0.15 eV/Å. A learned potential proposes how the ions follow a strain or a field, and directions in which it slides are pinned. That can leave one cell's modulus a fifth too high. The moduli are Voigt's averages, an upper bound. Neighbours are counted within 1.32 times the cation's usual distance to its three nearest anions, and their means are over the cations. The mean bond length averages each kind of bond's median. The formation energy is from the elements' crystals and molecules, whose runs had their own cutoff and k-meshes, with no correction. The electrons' responses are plain r²SCAN's. ε∞ is from our DFT code, by perturbation theory on a 3×3×3 mesh, with the cells as VASP had relaxed them. The ions' part of κ is VASP's, with Born charges from a finite field at one k-point. The spectrum is VASP's, of independent electrons on a 3×3×3 mesh, with the empty bands raised by HSE06's shift. Tauc's line is fitted where α is 30,000 to 200,000 per cm, and no gap is given where it ends well below the cells' lowest transitions. The index is at 633 nm, from our DFT code's ε∞, with that spectrum's dispersion.", "check_against_measurements": {"summary": "Against measurements on dense films and bulk glasses of oxides and oxynitrides, this method's mean error, and its root-mean-square error in a change, were: density 1% low and 5% (45 cases); Young's modulus 18% low and 21% (29 cases); index 1% high and 3% (34 cases); dielectric constant κ 3% low and 37% (76 cases); Tauc gap 13% low and 23% (31 cases, and 1 with no value). Over amorphous materials of all sorts, they were 1% high and 2% for 50 bond lengths, and 1% high and 13% for 53 coordination numbers. No formation energy or thermal conductivity was compared. Those cases had ε∞ from VASP's finite field at one k-point, so the index and κ with our DFT code's ε∞ haven't been compared with measurements.", "properties": {"density": {"bar": "met", "least_change_taken_as_resolved": "12%"}, "Young's modulus": {"bar": "missed, with an error in a change of 21% (23% among films), against a bar of 11% and 64% for predicting no change", "least_change_taken_as_resolved": "26%"}, "refractive index": {"bar": "missed, with an error in a change of 4.1% among films, against a bar of 3.5% and 19% for predicting no change", "least_change_taken_as_resolved": "7%"}, "dielectric constant κ": {"bar": "missed, with an error in a change of 37% (45% among films), against a bar of 15% and 90% for predicting no change", "least_change_taken_as_resolved": "57%"}, "mean bond length": {"bar": "missed, with an error in a change of 2.7% among films, against a bar of 2% and 22% for predicting no change", "least_change_taken_as_resolved": "4%"}, "mean coordination number": {"bar": "missed, with an error in a change of 13% (15% among films), against a bar of 10% and 69% for predicting no change", "least_change_taken_as_resolved": "17%"}}}, "atoms_in_the_cell": {"Ga": 28, "O": 58, "Zn": 16}, "density_g_per_cm3": 5.357, "youngs_modulus_gpa": 108.858, "mean_coordination": 4.432, "mean_bond_length_angstrom": 1.919, "formation_energy_ev_per_atom": -1.892, "static_dielectric_constant": 11.432, "refractive_index": 1.958, "bulk_modulus_gpa": 105.039, "shear_modulus_gpa": 41.008, "electronic_dielectric_constant": 3.708, "hse06_gap_between_levels_at_gamma_ev": 3.314, "failures": [], "structure_from_the_learned_potential": {"cubic_cell_side_angstrom": 10.709, "positions_angstrom": {"Ga": [[10.087, 5.002, 3.112], [1.032, 3.218, 9.185], [5.713, 4.037, 0.857], [8.755, 8.206, 9.679], [5.399, 8.396, 10.307], [6.608, 1.357, 8.218], [10.403, 3.001, 1.005], [8.527, 4.095, 9.2], [4.646, 3.945, 4.08], [10.16, 4.877, 6.264], [4.513, 9.771, 7.096], [7.89, 6.501, 6.968], [4.811, 7.081, 7.393], [1.705, 6.217, 7.954], [7.065, 5.889, 3.59], [1.977, 0.881, 0.926], [9.858, 10.396, 1.232], [5.26, 0.932, 0.62], [1.58, 7.994, 2.376], [0.351, 6.061, 0.093], [2.106, 5.954, 4.782], [8.456, 0.107, 3.942], [3.311, 1.079, 8.869], [3.887, 10.166, 2.92], [0.727, 10.062, 4.373], [9.304, 1.007, 9.347], [2.553, 1.769, 4.281], [3.579, 5.613, 10.008]], "O": [[7.031, 4.707, 10.059], [3.377, 4.646, 5.258], [6.992, 4.908, 1.923], [6.028, 7.356, 2.91], [3.549, 6.01, 8.182], [0.481, 4.921, 1.599], [6.238, 2.304, 1.327], [0.147, 1.605, 8.517], [0.809, 7.697, 8.615], [1.905, 7.005, 6.229], [4.537, 4.077, 10.143], [3.291, 8.63, 2.253], [1.757, 5.257, 9.853], [4.875, 8.614, 8.577], [6.006, 0.101, 6.734], [0.366, 8.377, 3.718], [9.563, 1.368, 0.502], [9.268, 3.533, 5.355], [7.434, 1.592, 4.28], [1.455, 2.133, 5.731], [7.963, 0.016, 8.491], [4.641, 8.275, 6.007], [8.135, 9.364, 5.038], [0.909, 10.317, 1.719], [4.262, 4.451, 2.291], [3.088, 0.142, 7.304], [1.549, 2.662, 3.049], [7.22, 6.849, 5.229], [10.162, 3.951, 10.056], [5.099, 1.131, 9.457], [9.419, 3.311, 2.571], [4.455, 6.91, 0.248], [6.446, 4.236, 4.356], [6.182, 5.959, 7.602], [7.19, 7.96, 0.059], [10.204, 0.651, 3.906], [3.683, 0.913, 1.699], [9.732, 6.744, 6.139], [9.363, 6.561, 10.346], [6.139, 2.872, 7.201], [1.437, 2.575, 0.358], [2.687, 2.755, 8.425], [0.898, 4.557, 7.457], [8.016, 2.354, 9.082], [0.313, 9.916, 6.177], [2.337, 10.692, 10.026], [8.431, 9.924, 2.287], [4.33, 2.165, 4.452], [1.107, 7.65, 0.664], [5.526, 9.828, 0.774], [8.866, 6.345, 3.107], [8.18, 8.058, 7.953], [2.503, 10.633, 4.142], [5.527, 10.083, 3.724], [9.849, 9.627, 10.189], [8.684, 4.888, 7.557], [0.506, 5.002, 4.578], [2.437, 6.338, 3.021]], "Zn": [[9.244, 7.722, 4.481], [1.189, 9.057, 9.974], [7.719, 6.101, 0.592], [4.245, 6.864, 2.244], [6.826, 8.922, 1.953], [7.903, 9.688, 6.914], [2.294, 4.223, 2.166], [7.478, 2.915, 2.794], [2.516, 3.53, 6.637], [10.588, 2.511, 4.355], [5.722, 0.921, 4.948], [5.766, 4.278, 8.513], [0.301, 8.133, 6.764], [1.07, 0.72, 7.053], [7.464, 3.27, 5.866], [6.116, 8.429, 4.696]]}}, "structure_relaxed_by_dft": {"cubic_cell_side_angstrom": 10.677, "positions_angstrom": {"Ga": [[10.07, 5.003, 3.111], [1.028, 3.239, 9.141], [5.718, 4.021, 0.839], [8.72, 8.208, 9.642], [5.359, 8.368, 10.274], [6.586, 1.336, 8.207], [10.39, 3.016, 1.012], [8.477, 4.079, 9.19], [4.645, 3.947, 4.068], [10.126, 4.848, 6.255], [4.473, 9.73, 7.06], [7.859, 6.47, 6.949], [4.772, 7.036, 7.339], [1.689, 6.201, 7.939], [7.057, 5.88, 3.578], [1.973, 0.911, 0.951], [9.85, 10.364, 1.255], [5.243, 0.939, 0.624], [1.586, 7.984, 2.354], [0.331, 6.048, 0.082], [2.102, 5.957, 4.77], [8.434, 0.112, 3.935], [3.295, 1.086, 8.837], [3.899, 10.125, 2.896], [0.739, 10.028, 4.364], [9.286, 0.986, 9.345], [2.554, 1.749, 4.257], [3.571, 5.555, 9.969]], "O": [[6.971, 4.705, 10.033], [3.398, 4.672, 5.257], [6.999, 4.893, 1.917], [6.009, 7.333, 2.896], [3.534, 5.937, 8.135], [0.486, 4.912, 1.592], [6.247, 2.29, 1.336], [0.137, 1.622, 8.489], [0.795, 7.687, 8.599], [1.892, 7.008, 6.22], [4.5, 4.001, 10.117], [3.307, 8.589, 2.222], [1.741, 5.241, 9.817], [4.812, 8.568, 8.54], [5.985, 0.081, 6.718], [0.375, 8.336, 3.719], [9.569, 1.373, 0.53], [9.24, 3.502, 5.351], [7.419, 1.596, 4.291], [1.452, 2.142, 5.699], [7.945, 10.671, 8.479], [4.6, 8.239, 5.954], [8.117, 9.33, 5.021], [0.94, 10.263, 1.735], [4.268, 4.453, 2.272], [3.053, 0.148, 7.269], [1.563, 2.62, 2.99], [7.186, 6.829, 5.221], [10.118, 3.96, 10.034], [5.084, 1.12, 9.428], [9.399, 3.31, 2.584], [4.443, 6.86, 0.238], [6.447, 4.222, 4.348], [6.151, 5.923, 7.577], [7.156, 7.954, 0.056], [10.189, 0.65, 3.864], [3.683, 0.938, 1.718], [9.701, 6.714, 6.125], [9.313, 6.547, 10.292], [6.105, 2.838, 7.173], [1.457, 2.6, 0.338], [2.693, 2.764, 8.382], [0.893, 4.531, 7.443], [7.971, 2.332, 9.106], [0.275, 9.906, 6.162], [2.331, 0.001, 10.011], [8.406, 9.887, 2.283], [4.324, 2.17, 4.456], [1.077, 7.639, 0.654], [5.483, 9.799, 0.78], [8.855, 6.353, 3.096], [8.138, 8.033, 7.92], [2.527, 10.575, 4.153], [5.542, 10.059, 3.702], [9.825, 9.629, 10.157], [8.642, 4.85, 7.539], [0.52, 4.969, 4.576], [2.422, 6.31, 2.996]], "Zn": [[9.233, 7.716, 4.47], [1.204, 9.051, 9.944], [7.68, 6.108, 0.588], [4.238, 6.803, 2.236], [6.793, 8.908, 1.952], [7.878, 9.66, 6.885], [2.3, 4.211, 2.139], [7.467, 2.917, 2.801], [2.538, 3.531, 6.602], [10.559, 2.508, 4.335], [5.708, 0.924, 4.947], [5.714, 4.241, 8.472], [0.28, 8.125, 6.753], [1.055, 0.736, 7.034], [7.438, 3.254, 5.86], [6.097, 8.407, 4.679]]}}, "run_times": ["r²SCAN response to a field in our DFT code, 4 runs (97 to 102 atoms): 25 to 30 s each on one H100."]}